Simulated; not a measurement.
{"step": "IrO(CH2CHCHCH2)* → IrO* + CH2CHCHCH2*", "face": "Ir(111)", "about": "Part of a network of reactions for the thermal atomic layer deposition of Ir on itself. The slab was cut from the crystal at rev-vdW-DF2's lattice (a = 3.859 Å), and is 11.1 Å thick, with its lowest 67% of atoms held. In rev-vdW-DF2's tests of this slab with Cl, CO and an adatom, a finer k-mesh than the energies' moved an energy of adsorption by up to 0.02 eV (1.0%), a wider cell (where the site was the same) by 0.05 eV (2.3%), and more held layers by 0.06 eV (2.9%), where the percentages are of those energies' mean size.", "method": "Plane-wave PAW DFT in our DFT code. rev-vdW-DF2 made the structures and vibrations, from starts that learned potentials proposed, and r²SCAN+rVV10, optB88-vdW and RPBE are single points on those structures. optB88-vdW is close kin to rev-vdW-DF2, so their agreement shows little, and RPBE has no dispersion, so it binds large fragments too weakly. A star marks what is adsorbed. Each fragment is alone in its cell on a clean face, where a film that grows is crowded and rough. Energies are electronic, with no zero-point energy unless they say so. The slab is Ir96, with its lowest 64 atoms held, in a cell of 1.03 nm² by 27.5 Å, with a dipole correction. Its k-mesh is 2×2 shifted for structures and 3×3 shifted for energies, which are extrapolated from a Gaussian smearing of 0.2 eV. Each energy had a search for lower electronic states. rev-vdW-DF2's also tested for a magnet, and the other methods have spin only where it found one. Wavenumbers are with the slab held still, so by the reduced mass the stretch of a bond to one of its atoms is too low, by up to about half where that atom is much the lighter. Reactants and products are each at their lowest found, and apart, from runs that aren't among those timed here. Atoms count as bonded within 1.22 times the sum of their covalent radii plus 0.1 Å, and hollows of different stacking aren't told apart.", "search": "The learned potential PET-MAD began 32 scans, and refined the lowest, which it also tried at 24 other places. Another learned potential climbed from 32 copies of the lowest tops. DFT tried 3 of the lowest paths, and a lower one may exist. Moves between sites and conformers are taken to be faster than the step. One calculator jumped between all these structures, which is the likely cause of any warning on its trajectory's energy.", "known_errors": ["Against 15 barriers of small molecules on Ru, Rh, Ir and NiAl, derived from measurements (three are those of functionals that match molecular beams, one of them RPBE), the mean absolute error was 0.41 eV (46% of the mean size) in rev-vdW-DF2, 0.50 (55%) in r²SCAN+rVV10, 0.35 (39%) in optB88-vdW and 0.16 (18%) in RPBE. On average rev-vdW-DF2 put the 7 from the gas 0.56 eV (77%) too low, the 5 splittings on the surface 0.29 eV (31%) too low and the 3 recombinations 0.28 eV (22%) too high. In rev-vdW-DF2, 29 differences between them of over 0.2 eV (0.87 on average) were 58% off, and 86% had the right sign. So rev-vdW-DF2 missed our pass mark (0.2 eV and 25%, with differences under 50% off and 85% right in sign). RPBE met it. Trends between faces are barely tested. No measured case had a halogen, a precursor or a large ligand, or was on Mo or a silicide.", "In all 26 whole reactions that were checked against tabulated enthalpies (of metal halides, carbonyls and RuO₄), all four methods put the way from the gaseous precursor to the film too far uphill, by a mean 1.6 to 1.9 eV a molecule (47% to 57% of the mean size). Their spread doesn't show this error, and how it's shared among the steps is unknown.", "A random 162 steps were searched again on PET-MAD alone, about three times as hard and from another seed. In rev-vdW-DF2 its top was over 0.1 eV lower (about 14% of a typical barrier) in 24, and that much higher in 11. Only 10 of the lower ones were converged saddles that lead to the products, and those were at most 0.5 eV lower.", "As a test of the program alone, VASP made r²SCAN+rVV10 single points on the same structures for 1099 steps of smaller fragments without spin. Its barriers differed from our DFT code's by a mean 0.004 eV (0.6% of their mean size), and by at most 0.03."], "outcome": "The top is a saddle that was converged on DFT's forces, with a negative curvature along its mode. DFT relaxations from its two sides gave the structures before and after it. Those could stop at 0.05 eV/Å, so either may be a shelf and no true minimum.", "top_above_the_reactants_eV": {"rev-vdW-DF2": 0.49, "r²SCAN+rVV10": 0.56, "optB88-vdW": 0.62, "RPBE": 0.57, "range": "0.13 eV, 23% of their mean size (0.13 eV without RPBE)"}, "reaction_energy_eV": {"rev-vdW-DF2": -0.57, "r²SCAN+rVV10": -0.51, "optB88-vdW": -0.54, "RPBE": -0.64, "range": "0.13 eV, 23% of their mean size (0.06 eV without RPBE)", "signs": "agree"}, "rates": {"about": "By transition-state theory, at kT/h over the highest in free energy of the top and the two sides, with no tunnelling, diffusion or count of equivalent paths. Where two fragments meet, a constant is per site, and is to be multiplied by both coverages. The adsorbate's atoms vibrate harmonically on a rigid slab, with imaginary modes and those under 50 cm⁻¹ raised to that, which understates the entropy of what is loosely bound.", "°C": [200, 300, 400], "forward": {"rev-vdW-DF2_zero_point_change_to_the_top_eV": -0.09, "rev-vdW-DF2_prefactor_over_the_top_at_300_°C_per_s": "4.9e+12", "log10_rate_constant_per_s": {"rev-vdW-DF2": [8.4, 9.2, 9.8], "r²SCAN+rVV10": [7.7, 8.6, 9.2], "optB88-vdW": [7.1, 8.1, 8.8], "RPBE": [7.6, 8.5, 9.1], "range": [1.3, 1.1, 1.0], "range_without_RPBE": [1.3, 1.1, 1.0]}}, "backward": {"rev-vdW-DF2_zero_point_change_to_the_top_eV": -0.1, "rev-vdW-DF2_prefactor_over_the_top_at_300_°C_per_s": "3.0e+12", "log10_rate_constant_per_s": {"rev-vdW-DF2": [2.3, 4.1, 5.3], "r²SCAN+rVV10": [2.1, 3.9, 5.2], "optB88-vdW": [1.2, 3.2, 4.6], "RPBE": [0.6, 2.7, 4.2], "range": [1.7, 1.4, 1.1], "range_without_RPBE": [1.1, 0.9, 0.7]}}}, "in_rev-vdW-DF2": {"apart": {"IrO(CH2CHCHCH2)*": "Ir to 3 Ir; C to 1 Ir (×3); O to 1 Ir", "IrO*": "Ir to 3 Ir", "CH2CHCHCH2*": "C to 1 Ir (×4)"}, "along_the_path": {"before": {"eV_against_the_top_on_the_structures_mesh": -0.18, "parting_Ir1–C7_Å": 2.15, "bonded": "Ir to 3 Ir; C to 1 Ir (×2); C to 2 Ir; H to 1 Ir"}, "top": {"eV_against_the_top_on_the_structures_mesh": 0.0, "parting_Ir1–C7_Å": 2.43, "bonded": "Ir to 3 Ir; C to 1 Ir (×3); C to 2 Ir; H to 1 Ir"}, "after": {"eV_against_the_top_on_the_structures_mesh": -0.67, "parting_Ir1–C7_Å": 3.59, "bonded": "Ir to 3 Ir; C to 1 Ir (×3)"}}, "at_the_top": {"bonds_to_the_slab_Å": {"Ir1–Ir(s)": [2.44, 2.47, 2.71], "C2–Ir(s)": [2.13], "C5–Ir(s)": [2.27, 2.29], "H6–Ir(s)": [1.86], "C7–Ir(s)": [2.4], "C9–Ir(s)": [2.13]}, "own_bonds_Å": {"C2–C5": 1.47, "C5–H6": 1.19, "Ir1–C7": 2.43, "C5–C7": 1.47, "C7–C9": 1.5, "Ir1–O12": 1.73}, "bader_charge_e": -0.25, "bader_charges_e": {"Ir1": 0.61, "C2": -0.09, "C5": -0.18, "C7": -0.1, "C9": -0.1, "O12": -0.67}, "work_function_eV": {"clean": 5.75, "with_it": 5.25}, "d_band_centre_of_the_bonded_atoms_when_clean_eV": -2.13, "largest_move_of_a_slab_atom_Å": 0.14, "wavenumbers_cm-1": "78i 62 84 147 155 173 176 212 301 309 383 455 522 532 697 715 771 885 927 964 997 1007 1038 1050 1108 1161 1215 1281 1397 1401 2082 2919 2922 2970 3023 3041", "structure_Å": "Ir1 0.00 0.00 1.96; C2 -0.93 4.07 2.14; H3 -1.64 3.39 2.63; H4 -0.89 5.05 2.64; C5 0.38 3.47 1.86; H6 1.24 4.29 1.89; C7 0.93 2.21 2.36; H8 0.47 1.92 3.32; C9 2.41 2.03 2.19; H10 2.78 1.11 2.66; H11 2.95 2.90 2.61; O12 -0.07 -0.64 3.56; Ir(s) 1.49 -0.42 0.03; Ir(s) 0.04 2.01 0.14; Ir(s) -1.44 -0.38 0.03; Ir(s) -1.39 4.38 0.09; Ir(s) 1.41 4.40 0.04; Ir(s) 2.80 2.00 0.10"}}, "run_times": ["a search for a fragment's poses with the learned potential PET-MAD (108 atoms): 709 s on 16 vCPUs (AMD EPYC).", "a search for a step's saddles with the learned potential PET-MAD (108 atoms): 2,701 s on 16 vCPUs (Intel Xeon).", "rev-vdW-DF2 search for a saddle and its ends in our DFT code, with the learned potential PET-MAD choosing the steps, 2 runs (108 atoms): 926 to 12,231 s each on 16 vCPUs (Intel Xeon).", "rev-vdW-DF2 relaxation of a slab in our DFT code (96 atoms): 58 s on 16 vCPUs (AMD EPYC).", "rev-vdW-DF2 single point on a slab in our DFT code, with a search for lower electronic states, 3 runs (96 to 108 atoms): 30 to 670 s each on 16 vCPUs (AMD EPYC, Intel Xeon).", "r²SCAN+rVV10 single point on a slab in our DFT code, with a search for lower electronic states, 2 runs (96 to 108 atoms): 206 to 246 s each on 16 vCPUs (AMD EPYC).", "optB88-vdW single point on a slab in our DFT code, with a search for lower electronic states, 2 runs (96 to 108 atoms): 52 to 99 s each on 16 vCPUs (AMD EPYC).", "RPBE single point on a slab in our DFT code, with a search for lower electronic states, 2 runs (96 to 108 atoms): 39 to 74 s each on 16 vCPUs (AMD EPYC).", "searches for saddles and their ends with a learned potential, and not DFT (108 atoms): 29 s on one shared H100.", "rev-vdW-DF2 force constants of an adsorbate by finite differences in our DFT code, 2 runs (108 atoms): 922 to 975 s each on 16 vCPUs (AMD EPYC)."]}